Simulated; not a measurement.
{"formula": "BaPdTe", "space_group": "I4_1md", "property": "point defect", "of": {"defect": "Te vacancy"}, "method": {"name": "DD-RSH-CAM supercell at one k-point, with the atoms held where r²SCAN+rVV10 left them after a search in PBEsol, and corrected for its size", "program": "VASP 6.6.1, with our DFT code for the band gap and the permittivities, and pydefect 0.10.1 for the correction", "known_error": "Seven anion vacancies' levels were 0.2 eV from measured ones on average."}, "notes": ["Charges from +2 to −2 were calculated, in a supercell of 54 atoms whose images lie 12.8 Å apart. There, at one mean-value k-point, away from Γ, VASP relaxed 15 defect structures with PBEsol, and then, with r²SCAN+rVV10, the best at each charge that the defect held. A relaxation stops, often at its first step in the second functional, once it is predicted to gain under 4 meV more in the first or 8 meV in the second, and that gain is counted. One that runs out of steps may have up to 50 meV left. The size correction (after Kumagai and Oba) uses a static permittivity of 16.5 to 17.1 by axis.", "Only the nearest neighbours are listed, so longer bonds may be left out.", "The remaining notes are on the crystal's structure and ground state.", "Without spin–orbit coupling, a narrow gap in r²SCAN+rVV10 of a compound of Sb, Te, Hg or Tl can be too wide as well as too narrow."], "values": {"host_band_gap_eV": 1.14, "stable_charges": [0], "transition_levels": []}, "structure": {"cell": {"a": 4.625, "c": 16.292}, "sites": [["Ba", "4a", 0, 0, 0], ["Pd", "4a", 0, 0, 0.4178], ["Te", "4a", 0, 0, 0.584]], "relaxed_in": "r²SCAN+rVV10", "starting_structure": "a calculated one from the Alexandria database"}, "ground_state": {"method": "r²SCAN+rVV10", "program": "our DFT code", "energy_above_hull_meV_per_atom": 60, "magnetic_order": "none"}, "notes_on_the_results": {"notes": ["VASP then ran DD-RSH-CAM on one of the defect's structures and on the perfect cell, with the atoms held. Those are the states that were stable in r²SCAN or might become so, and the hybrid hasn't tested any other charge. The valence-band top is the perfect cell's highest level, moved by r²SCAN's step from its k-point to the true top, and the gap of 1.1 eV is DD-RSH-CAM's by our DFT code. These values leave out spin–orbit coupling, which hardly changes the ground state's gap. DD-RSH-CAM's share of exact exchange falls from 100% at short range to 9% at long range, which is the inverse of the crystal's electronic permittivity, and is half way between at 0.4 Å. Where a band edge is made of d levels whose shell isn't full, DD-RSH-CAM's gap can be far too wide: by 1 to 3 eV in the monoxides from MnO to NiO (Liu et al., 2020, J. Phys.: Condens. Matter 32, 015502). In our tests it is 0.7 eV too wide in TiO₂, whose shell is empty, and in LiCoO₂, whose cobalt has no moment, it is 6.5 eV where HSE06 gives 4.2.", "The defect is neutral at every Fermi level, with no level found in the gap. No positive state was found to be stable in the gap. No negative state was found to be stable in the gap.", "Counting from the valence-band top, the study from r²SCAN+rVV10's energies, in HSE06's gap of 1.1 eV, has no level in the gap.", "At a charge of 0, one Pd atom nearby moves 1.4 Å towards the site, and then has 2 Pd at 2.71 to 2.73 Å, 2 Ba at 3.16 Å and 1 Te at 3.23 Å, while 2 other Pd atoms move 1.0 Å towards the site.", "The remaining notes are on the crystal's structure and ground state.", "Another structure of this formula, one from Alexandria in space group P6_3/mmc, lies 11 meV per atom below the crystal."]}, "run_times": {"this_property": ["Our DFT code, r²SCAN DFPT permittivity and Born charges with their ground state (6 atoms, 243 k-points, further k-points of its own for the field's response): 34 s on 16 vCPUs (AMD EPYC).", "Our DFT code, RPA@r²SCAN dielectric matrix at one q-point with its ground state (6 atoms, 9 k-points, 727 empty bands, 150 eV screening cutoff): 27 s on 16 vCPUs (Intel Xeon).", "Our DFT code, DD-RSH-CAM single point (6 atoms, 147 k-points): 53 s on 16 vCPUs (AMD EPYC).", "Our DFT code, DD-RSH-CAM's screened stand-in single point with band energies (6 atoms, 147 k-points, bands at 6 k-points): 3.8 min on 16 vCPUs (Intel Xeon).", "Our DFT code, r²SCAN single point, 2 runs (6 atoms): 8 s (75 k-points) and 12 s (243 k-points) on 4 vCPUs (AMD EPYC).", "Our DFT code, r²SCAN single point with band energies, 3 runs (6 atoms, 147 k-points): from 10 s (bands at 9 k-points) to 23 s (bands at 87 k-points) on 4 vCPUs, summing to 43 s.", "Our DFT code, HSE06 single point with band energies (6 atoms, 147 k-points, bands at 5 k-points): 2.5 min on 16 vCPUs (AMD EPYC).", "Our DFT code, HSE06 single point (6 atoms, 147 k-points): 64 s on 16 vCPUs (Intel Xeon).", "Our DFT code, r²SCAN DFPT Γ-point phonons, permittivity and Born charges with their ground state (6 atoms, 243 k-points, further k-points of its own for the field's response): 82 s on 16 vCPUs (AMD EPYC).", "pydefect, finite-size charge corrections, 14 runs: 2 to 3 s each on 4 vCPUs (AMD EPYC), summing to 37 s.", "Its runs, timed or not, include those on the perfect crystal, and the semilocal search for the defect's structures."]}}